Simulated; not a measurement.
{"formula": "CdBeTe2", "space_group": "I-42d", "property": "point defect", "of": {"defect": "Te on Cd's site"}, "method": {"name": "HSE06 supercell at one k-point, with the atoms held where r²SCAN+rVV10 left them after a search in PBEsol, and corrected for its size", "program": "VASP 6.6.1, with our DFT code for the band gap and the permittivities, and pydefect 0.10.1 for the correction"}, "notes": ["Charges from +4 to −2 were calculated, in a supercell of 48 atoms whose images lie 11.4 Å apart. There, at one mean-value k-point, away from Γ, VASP relaxed 23 defect structures with PBEsol, and then, with r²SCAN+rVV10, the best at each charge that the defect held. A relaxation stops, often at its first step in the second functional, once it is predicted to gain under 4 meV more in the first or 8 meV in the second, and that gain is counted. One that runs out of steps may have up to 50 meV left. The size correction (after Kumagai and Oba) uses a static permittivity of 9.6 to 10.0 by axis.", "Only the nearest neighbours are listed, so longer bonds may be left out.", "The remaining notes are on the crystal's structure and ground state.", "The gap in r²SCAN+rVV10 is typically 20 to 30% too narrow, by our tests.", "With spin–orbit coupling a gap in r²SCAN+rVV10 is usually too narrow, so it needn't be nearer the real one than the gap without."], "caution": "Some of these results are doubtful; see the notes after them.", "values": {"host_band_gap_eV": 2.73, "stable_charges": [2, 1, 0, -1, -2], "transition_levels": [{"charges": "+2/+1", "above_valence_band_eV": 0.09, "below_conduction_band_eV": 2.65}, {"charges": "+1/0", "above_valence_band_eV": 0.49, "below_conduction_band_eV": 2.24}, {"charges": "0/-1", "above_valence_band_eV": 1.61, "below_conduction_band_eV": 1.12}, {"charges": "-1/-2", "above_valence_band_eV": 1.87, "below_conduction_band_eV": 0.86}]}, "structure": {"cell": {"a": 6.141, "c": 11.774}, "sites": [["Cd", "4a", 0, 0, 0], ["Be", "4b", 0, 0, 0.5], ["Te", "8d", 0.3002, 0.25, 0.125]], "relaxed_in": "r²SCAN+rVV10", "starting_structure": "a calculated one from the Alexandria database"}, "ground_state": {"method": "r²SCAN+rVV10", "program": "our DFT code", "energy_above_hull_meV_per_atom": 18, "magnetic_order": "none"}, "notes_on_the_results": {"notes": ["VASP then ran HSE06 on five of the defect's structures and on the perfect cell, with the atoms held. Those are the states that were stable in r²SCAN or might become so, and the hybrid hasn't tested any other charge. The valence-band top is the perfect cell's highest level, moved by r²SCAN's step from its k-point to the true top, and the gap of 2.7 eV is HSE06's by our DFT code. These values leave out spin–orbit coupling, which narrows the ground state's gap by 0.26 eV.", "As the Fermi level rises through the gap, the defect's charge goes from +2 to +1, then 0, then −1, then −2. (+2/+1) lies 0.09 eV above the valence-band top and 2.65 eV below the conduction-band bottom. (+1/0) lies 0.49 eV above the valence-band top and 2.24 eV below the conduction-band bottom. (0/−1) lies 1.61 eV above the valence-band top and 1.12 eV below the conduction-band bottom. (−1/−2) lies 1.87 eV above the valence-band top and 0.86 eV below the conduction-band bottom.", "Counting from the valence-band top, the study from r²SCAN+rVV10's energies, in the same gap, has (+2/+1) at 0.10 eV; (+1/0) at 0.57 eV; (0/−1) at 1.53 eV; (−1/−2) at 1.91 eV.", "At a charge of +2, it has 4 Te at 2.95 to 3.02 Å, where Cd had 4 Te at 2.81 Å. At a charge of +1, with one unpaired electron and 84% of the atoms' spin on two Te, it has 4 Te at 2.89 to 3.35 Å, where Cd had 4 Te at 2.81 Å, and lies 0.5 Å off the site. At a charge of 0, it has 3 Te at 2.85 to 2.96 Å, where Cd had 4 Te at 2.81 Å (of which 1 Te is now 3.67 Å away), and lies 0.9 Å off the site. At a charge of −1, with one unpaired electron and 84% of the atoms' spin on two Te, it has 3 Te at 2.85 to 3.25 Å and 1 Cd at 3.08 Å, where Cd had 4 Te at 2.81 Å (of which 1 Te is now 3.64 Å away), and lies 1.1 Å off the site, and one Te atom has moved 0.7 Å away from the defect's site. At a charge of −2, it has 2 Te at 2.82 to 2.97 Å, 1 Cd at 2.87 Å and 1 Be at 3.38 Å, where Cd had 4 Te at 2.81 Å (of which 2 Te are now 3.60 Å away), and lies 1.3 Å off the site, and one Te atom has moved 0.8 Å away from the defect's site.", "That near the valence-band top, and at so high a charge, (+2/+1) may not lie in the gap at all, given the error of the correction for the cell's size.", "HSE06 often makes so wide a gap too narrow, by a few tenths of an eV or, in the widest, by over 2 eV, so levels may lie further from one edge or both than is given, and one just inside the true gap may be missed."], "on_the_method": {"known_error": "This sort of defect wasn't checked systematically, but donors' levels deeper than 0.1 eV were 0.3 eV from measured ones on average, and anion vacancies' 0.5 eV."}}, "run_times": {"this_property": ["Our DFT code, r²SCAN single point, 2 runs (8 atoms): 7 s (75 k-points) and 13 s (200 k-points) on 4 vCPUs (AMD EPYC).", "Our DFT code, r²SCAN single point with band energies, 3 runs (8 atoms, 75 k-points): from 10 s (bands at 9 k-points) to 19 s (bands at 49 k-points) on 4 vCPUs (AMD EPYC), summing to 39 s.", "Our DFT code, HSE06 single point with band energies (8 atoms, 75 k-points, bands at 3 k-points): 84 s on 16 vCPUs (AMD EPYC).", "Our DFT code, r²SCAN single point with band energies (8 atoms, 5×5×5 k-mesh, bands at 4 k-points): 8 s on 4 vCPUs (AMD EPYC).", "Our DFT code, r²SCAN DFPT Γ-point phonons, permittivity and Born charges with their ground state (8 atoms, 75 k-points, further k-points of its own for the field's response): 38 s on 16 vCPUs (AMD EPYC).", "pydefect, finite-size charge corrections, 27 runs: 2 to 3 s each on 4 vCPUs (Intel Xeon), summing to 57 s.", "Its runs, timed or not, include those on the perfect crystal, and the semilocal search for the defect's structures."]}}